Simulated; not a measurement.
{"formula": "InBr3", "space_group": "C2/m", "property": "refractive index and optical absorption", "method": {"name": "r²SCAN+rVV10 by independent particles, moved to HSE06's gap, without excitons, local fields, phonons or spin–orbit coupling", "program": "dft", "known_error": "In our tests on 54 crystals with direct gaps over 1.2 eV, it missed the refractive index measured below the gap by 3% on average, while Abbe numbers were about a quarter too high, and absorption near the edge was often only half the measured."}, "notes": ["Local fields would lower the index and the absorption most for light polarised perpendicular to its layers. In our tests on four layered semiconductors, that index less the one within the layers was 0.2 to 0.6 too high, so a large birefringence may be half the real one, and a small one many times too small or of the wrong sign.", "The onsets share the error of HSE06's gap. In our tests on 31 oxides and halides of Zn, Cd, Ga, In, Ge, Sn or Sb, HSE06's gap was nearly always narrower than the measured one, by 0.55 eV on average.", "The remaining notes are on the crystal's structure and ground state.", "The gap of a halide in r²SCAN+rVV10 is typically 25 to 35% too narrow, by our tests."], "values": {"refractive_index_at_long_wavelengths": 2.0, "electronic_permittivity": 4.0, "refractive_index_at_589_nm": 2.06, "refractive_index_at_589_nm_by_polarisation": {"nearly perpendicular to the ab plane": 2.05, "at 7° from a": 2.07, "along b": 2.07}, "birefringence_at_long_wavelengths": 0.025, "birefringence_at_589_nm": 0.028, "abbe_number": 21, "onset_of_direct_absorption_at_1_per_μm_eV": 3.86, "onset_above_band_gap_eV": 0.18, "onset_of_direct_absorption_at_10_per_μm_eV": 4.27, "direct_absorption_at_589_nm_per_μm": 0, "efficiency_of_an_ideal_solar_cell_0.5_μm_thick_by_direct_absorption_percent": 0.2}, "structure": {"cell": {"a": 6.729, "b": 11.648, "c": 6.683, "beta": 109.16}, "sites": [["In", "4g", 0, 0.1665, 0], ["Br", "4i", 0.2321, 0, 0.2477], ["Br", "8j", 0.2474, 0.173, 0.7556]], "relaxed_in": "r²SCAN+rVV10", "starting_structure": "a measured one from the Crystallography Open Database"}, "ground_state": {"method": "r²SCAN+rVV10", "program": "dft", "energy_above_hull_meV_per_atom": 0, "magnetic_order": "none"}, "notes_on_the_results": {"notes": ["Every transition is moved up by 0.64 eV, which makes the least direct gap 3.76 eV, as in HSE06. The band gap in HSE06 is 3.68 eV, and without phonons nothing is absorbed between the two.", "The transition across r²SCAN+rVV10's least direct gap, at Γ, is allowed: its Kane energy 2|p|²/m is 1.48 eV, as a mean over polarisations.", "Some polarisation reaches 1 per μm at 3.78 eV, and at 3.91 eV all of them do, a spread of 0.14 eV. The first polarisation lies at 32° from c and the last along b, 90° apart.", "Up to 11 eV, the mean ε₂, smoothed, has peaks of 2.8 at 5.0 eV, 3.8 at 5.9 eV, 7.0 at 7.3 eV and 6.1 at 8.1 eV."]}, "run_times": {"this_property": ["HSE06 single point with band energies (8 atoms, 3×3×3 k-mesh, bands at 7 k-points): 13 s on 16 vCPUs (AMD EPYC).", "r²SCAN+rVV10 single point with independent-particle optics, 2 runs (8 atoms, 80 k-points): 16 s (1 k-point for the optics, 19 empty bands) and 3.0 min (44 empty bands) on 4 vCPUs (AMD EPYC).", "Together these used 17 vCPU-minutes."]}}